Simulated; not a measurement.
{"formula": "CH3O4PZn", "space_group": "R-3", "property": "refractive index and optical absorption", "method": {"name": "r²SCAN+rVV10 by independent particles, moved to HSE06's gap, without excitons, local fields, phonons or spin–orbit coupling", "program": "dft", "known_error": "In our tests on 54 crystals with direct gaps over 1.2 eV, it missed the refractive index measured below the gap by 3% on average, while Abbe numbers were about a quarter too high, and absorption near the edge was often only half the measured."}, "notes": ["The onsets share the error of HSE06's gap. In our tests on 19 crystals other than halides to which it gave over 6 eV, HSE06 missed the measured gap, mostly an edge of absorption, by 0.65 eV on average, and was usually too narrow.", "Coordinates of k are in the reciprocal axes of the conventional cell.", "The remaining notes are on the crystal's structure and ground state.", "The gap in r²SCAN+rVV10 is typically 20 to 30% too narrow, by our tests."], "values": {"refractive_index_at_long_wavelengths": 1.66, "electronic_permittivity": 2.75, "refractive_index_at_589_nm": 1.67, "refractive_index_at_589_nm_by_polarisation": {"across c": 1.67, "along c": 1.69}, "birefringence_at_long_wavelengths": 0.019, "birefringence_at_589_nm": 0.02, "abbe_number": 71, "onset_of_direct_absorption_at_1_per_μm_eV": 6.94, "onset_above_band_gap_eV": 0.14, "onset_of_direct_absorption_at_10_per_μm_eV": 7.77, "direct_absorption_at_589_nm_per_μm": 0, "efficiency_of_an_ideal_solar_cell_0.5_μm_thick_by_direct_absorption_percent": 0.0}, "structure": {"cell": {"a": 15.887, "c": 7.664}, "sites": [["Zn", "18f", 0.011, 0.2726, 0.2123], ["H", "18f", 0.014, 0.8681, 0.2256], ["H", "18f", 0.0412, 0.9369, 0.6486], ["H", "18f", 0.1077, 0.8823, 0.9487], ["C", "18f", 0.0601, 0.1599, 0.727], ["P", "18f", 0.0658, 0.4949, 0.2576], ["O", "18f", 0.0017, 0.4625, 0.7077], ["O", "18f", 0.0155, 0.3897, 0.3266], ["O", "18f", 0.055, 0.8742, 0.8705], ["O", "18f", 0.072, 0.2358, 0.4031]], "relaxed_in": "r²SCAN+rVV10", "starting_structure": "a measured one from the Crystallography Open Database"}, "ground_state": {"method": "r²SCAN+rVV10", "program": "dft", "energy_above_hull_meV_per_atom": 126, "magnetic_order": "none"}, "notes_on_the_results": {"notes": ["Every transition is moved up by 1.33 eV, which makes the least direct gap 6.88 eV, as in HSE06. The band gap in HSE06 is 6.80 eV, and without phonons nothing is absorbed between the two.", "The transition across r²SCAN+rVV10's least direct gap, at a point near k = (0.08, 0.08, 0), is weak: its Kane energy 2|p|²/m is 0.07 eV, as a mean over polarisations (0.10 across c and 0.00 along c). The first transition at that point whose mean Kane energy is 1 eV or more lies 1.61 eV higher.", "Some polarisation reaches 1 per μm at 6.92 eV, and at 7.09 eV all of them do, a spread of 0.17 eV. By axis, it is first reached at 6.92 eV across c and 7.09 eV along c.", "Up to 14 eV, the mean ε₂, smoothed by 0.1 eV, has a peak of 3.6 at 13.2 eV."]}, "run_times": {"this_property": ["HSE06 single point with band energies (60 atoms, 3×3×3 k-mesh, bands at 5 k-points): 66 s on 16 vCPUs (AMD EPYC).", "r²SCAN+rVV10 single point with independent-particle optics (60 atoms, 32 k-points, 292 bands, k·p interpolation between the k-points): 44 s on 16 vCPUs (AMD EPYC).", "r²SCAN+rVV10 single point with independent-particle optics (60 atoms, 32 k-points, 1 k-point for the optics, 102 empty bands): 28 s on 16 vCPUs (AMD EPYC).", "Together these used 37 vCPU-minutes."]}}